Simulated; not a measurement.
{"formula": "Tl2WCl8", "space_group": "C2/m", "property": "Bader charges", "method": {"name": "r²SCAN+rVV10, with Bader's analysis of the density", "program": "our DFT code", "known_error": "In our tests on over 100 crystals, our DFT code's and VASP's mean charges of an element differed by 0.01 e in the median, and by about 0.3 e at most, in perchlorates, where our DFT code's match a calculation with all the electrons."}, "notes": ["Sites are numbered by element in the order of the structure's list, and are given only where an element's atoms differ by 0.05 e or more.", "A Bader charge is not an oxidation state: in a salt it's usually smaller, and in an alloy it also counts how the atoms share the space.", "Our own script averages the atoms' charges, and gives any maximum of the density on a bond between two like atoms of a non-metal or metalloid to those atoms.", "The values leave out spin–orbit coupling.", "The remaining notes are on the crystal's structure and ground state.", "The ground state's two gaps alone don't show whether spin–orbit coupling has inverted the bands."], "caution": "The crystal's structure or ground state is in some doubt; see the notes after the results.", "values": {"mean_charges_e": {"Tl": 0.79, "W": 2.45, "Cl": -0.5}, "charges_of_unlike_sites_e": {"Cl1": -0.43, "Cl2": -0.65, "Cl3": -0.47}, "mean_basin_volumes_Å3": {"Tl": 29.6, "W": 10.9, "Cl": 30.6}}, "structure": {"cell": {"a": 11.86, "b": 9.603, "c": 6.004, "beta": 99.8}, "sites": [["Tl", "4i", 0.3672, 0, 0.2028], ["W", "2a", 0, 0, 0], ["Cl", "4i", 0.1114, 0, 0.3506], ["Cl", "4i", 0.3917, 0, 0.7139], ["Cl", "8j", 0.1176, 0.1674, 0.8868]], "relaxed_in": "r²SCAN+rVV10", "starting_structure": "a calculated one from the Alexandria database"}, "ground_state": {"method": "r²SCAN+rVV10", "program": "our DFT code", "energy_above_hull_meV_per_atom": 93, "magnetic_order": "none"}, "notes_on_the_results": {"notes": ["The basins leave out 7% of the cell, where the density is under 0.001 electrons per bohr³.", "The remaining notes are on the crystal's structure and ground state.", "In r²SCAN+rVV10, a gap as narrow as this crystal's is often half the real one, or less."]}, "run_times": {"this_property": ["Our DFT code, r²SCAN+rVV10 single point with Bader charges (11 atoms, 288 k-points): 21 s on 16 vCPUs (Intel Xeon)."]}}